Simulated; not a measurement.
{"formula": "In4As3Se", "space_group": "I-42m", "property": "optical response and colour of a metal", "method": {"name": "r²SCAN+rVV10", "program": "dft", "known_error": "In our tests on 21 metals, its reflectance near 633 nm missed the measured one by 4 percentage points in the median, but by 19 to 28 in copper, TiN and AuAl₂, and in an earlier test by 38 in VN."}, "notes": ["The spectrum is that of independent particles, without local fields or spin–orbit coupling. The free electrons' damping isn't calculated, but taken as 0.1 eV. The transitions between bands are smeared by 0.1 eV, and their lifetimes, which would smooth peaks and dips, are left out.", "A reflectance is a flat surface's at normal incidence, and the colour is that of its mirror reflection in daylight. They and ε are means over polarisations. The film is free-standing and has that mean ε, and the sunlight is AM1.5G. The sphere is far smaller than the wavelength, and a value for a range is a mean over photon energy.", "The lowest plasmon is taken as the first energy at which ε₁ rises through zero with an ε₂ under 2, or under 5 if that zero is sharp. The strongest peak of energy loss can lie far higher."], "structure": {"cell": {"a": 6.181, "c": 12.36}, "sites": [["In", "8i", 0.2431, 0.2431, 0.1281], ["As", "2a", 0, 0, 0], ["As", "4d", 0, 0.5, 0.25], ["Se", "2b", 0, 0, 0.5]], "relaxed_in": "r²SCAN+rVV10", "starting_structure": "a calculated one from the Materials Project"}, "values": {"unscreened_plasma_energy_of_free_electrons_eV": 3.53, "least_unscreened_plasma_energy_over_polarisations_eV": 3.39, "polarisation_of_plasmon_and_onset": "none, as they are those of the mean ε", "lowest_plasmon_eV": 1.25, "interband_onset_eV": null, "width_of_clear_window_above_plasmon_eV": 0.96, "reflectance_percent": {"450 nm": 35, "550 nm": 29, "633 nm": 22, "650 nm": 21}, "permittivity_at_633_nm": {"ε1": 7.6, "ε2": 0.35}, "interband_ε2": {"0.5 eV": 5.8, "0.75 eV": 1.5, "1 eV": 0.69, "1.25 eV": 0.42, "1.5 eV": 0.17, "2 eV": 0.22, "3 eV": 8.4, "5 eV": 9.9}, "colour_CIELAB": {"L*": 60, "a*": -5, "b*": -10, "C*": 11}, "sunlight_absorbed_by_an_opaque_piece_percent": 65, "daylight_through_a_10_nm_film_percent": 69, "width_of_hyperbolic_range_eV": 0.0, "absorption_of_a_small_sphere_in_water_um2_per_um3": {"400 to 700 nm": 4.4, "700 to 1350 nm": 15}, "mean_interband_ε2_from_800_to_2500_nm": 1.1}, "ground_state": {"method": "r²SCAN+rVV10", "program": "dft", "energy_above_hull_meV_per_atom": 104, "magnetic_order": "none"}, "notes_on_the_results": {"notes": ["The free electrons' plasma energy is 3.53 eV (3.6 across c and 3.4 along c). With the transitions between bands, the lowest plasmon lies at 1.25 eV, where the mean ε₁ rises through zero and ε₂, with the free electrons' part, is 1.1. By axis, the lowest plasmons are: 1.24 eV across c and 1.25 eV along c.", "Up to 8 eV, the mean ε₂ of the transitions between bands has a local peak of 17 at 4.3 eV. It is already over 1 at 0.3 eV, the lowest energy that is looked at, so no onset is given. But it falls under 1 higher up. Counting only energies below 5 eV, it stays there longest from 0.85 eV, and that stretch ends at 2.21 eV. It stays under 1 from the plasmon up to 2.21 eV, which is a clear window of 0.96 eV.", "Between 0.5 and 5 eV, a small sphere of it in water absorbs with its most prominent peak at 1.07 eV, where its cross-section for each volume is 70 μm² per μm³ and ε is −3.5 + 1.5i for the polarisation that absorbs most. The sphere's plasmon needs ε₁ near −3.5 and a small ε₂.", "From 4.41 eV to 4.55 eV, ε₁ is negative for one polarisation and positive for another. But to count as hyperbolic it has to be larger in size than ε₂ in both, and no such range is 0.05 eV wide. Within that stretch it comes nearest at 4.49 eV, where ε is 1.5 + 16i across c and −1.4 + 15i along c."]}, "run_times": {"this_property": ["r²SCAN+rVV10 single point with independent-particle optics (8 atoms, 245 k-points, 65 empty bands): 23 min on 4 vCPUs (AMD EPYC)."]}}